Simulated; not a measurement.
{"material": "amorphous SiO₂/largely crystalline HfO₂ with an oxide layer of 75% Ge and 25% Po", "family": "dipole layers between amorphous silica and largely crystalline hafnia", "design": {"dopant": "Po", "codopant": "Ge", "share": 75}, "added_cations_1e14_per_cm2": {"Ge": 5.44, "Po": 1.81}, "method": "Learned potentials made this structure. NEP89 quenched the two films, and PET-MAD relaxed them, and then, with every mass set to 25 u, melted the middle of the stack at 5000 K, held it at 3200 K for 4.5 ps, cooled it to 1400 K in 9 ps and then to 100 K, and relaxed it. r²SCAN at 500 eV (PAW, Γ point, dipole correction) then relaxed it for up to 12 steps, towards 0.12 eV/Å. Atoms tagged 0 stayed where the potentials put them, and those tagged 2 moved as one body. The undoped stacks' and crystalline oxides' values were calculated beforehand in the DFT code, with the same PAW files. A threshold shift is the vacuum step of a blank, which is the same stack with a layer of HfO₂, less this stack's.", "check_against_measurements": "This method missed its check: for six elements, differences between mean shifts were 0.32 V off, where 0.25 was allowed and predicting no change gives 0.44. That supports a large change's direction, and not its size. The other quantities are unchecked. No measured shift was compared for Ge. No measured shift was compared for Po.", "limits": "There is no silicon channel, gate metal or fixed charge, and the layer was put at the interface by hand. The potentials have no explicit long-range electrostatics. PET-MAD's energies favour large dipoles more than r²SCAN's do, so it probably exaggerates differences between layers. The slab's free faces can set its gap. The melt's height is fixed by an assumed volume for each oxide, which the added thickness mostly repeats.", "note": "This is one small glass. Its step scatters from glass to glass by 0.6 to 1.2 V, depending on the layer, so only the mean of many is a prediction. A state's shares are as the DFT code divides it among the atoms, and another division would give other shares.", "zero_of_the_shifts": "The blank only adds HfO₂ to HfO₂, which should shift nothing, yet its vacuum step lies 0.26 ± 0.05 V from that of the stack with no layer, for an unknown cause. So the zero of these shifts is unsure by about that much, and those from the blank were mostly more negative than the measured ones.", "threshold_shift_of_all_cells_V": {"mean": -0.609, "standard_error": 0.074, "cells": 126, "mean_from_the_stack_with_no_layer": -0.348}, "r2SCAN": {"vacuum_step_hafnia_less_silica_eV": 0.748, "slab_gap_eV": 1.915, "highest_filled_state_shares": {"O": 0.95, "Si": 0.0, "Hf": 0.05, "Ge": 0.0, "Po": 0.0}, "lowest_empty_state_shares": {"O": 0.46, "Si": 0.05, "Hf": 0.0, "Ge": 0.0, "Po": 0.49}, "threshold_shift_V": -2.525, "largest_force_left_eV_per_angstrom": 0.093, "dopants": {"Ge": {"effective_coordination_number": 4.35, "oxygen_bond_angstrom": 1.781, "share_of_its_oxygens_on_Si": 0.42, "share_of_its_oxygens_on_Hf": 0.54}, "Po": {"effective_coordination_number": 3.02, "oxygen_bond_angstrom": 1.997, "share_of_its_oxygens_on_Si": 0.83, "share_of_its_oxygens_on_Hf": 0.0}}, "Si_O_Si_bridges": 37, "oxygens_on_one_Si": 22, "O_O_bonds": 0}, "structure_from_the_learned_potentials": {"cell_angstrom": [10.5, 10.5, 30.0], "elements": "O O Si O Si Si Si O O O O Si O O O O O O O Si O Si O Si O Si Si O O Si O Si O O O O O Si O O Si O Si Si O O Si O O O O Si Si O O O Si O Si O O O O O O O O Si O Si Si O O O O O Hf O O Hf Hf Hf O O Hf O O O O O Hf O O Hf Hf Hf Hf O O O O O Hf O Hf O O O Hf O O O O O O O Hf Hf Hf Hf Hf O Hf Hf O O O O O O Hf O O Hf O O O Hf O O Hf O O O O O O O O O O O O Ge O Ge O Ge Po O O O Ge O Ge Ge O Po", "tags": "101011100100100101101010100100100100001110111010000001001110011101100010112121111111211222211212121111211221211222221111112121111111211112211111111111111111111111111111", "positions_angstrom": [[3.476, 1.504, 10.306], [4.858, 1.587, 7.833], [5.085, 6.996, 9.642], [4.294, 5.002, 6.912], [0.307, 1.922, 14.424], [3.999, 2.322, 11.664], [4.816, 6.428, 12.486], [9.667, 4.363, 6.316], [8.791, 8.791, 8.459], [1.278, 4.944, 13.476], [9.619, 6.216, 7.979], [8.195, 3.984, 6.937], [7.449, 3.071, 13.186], [8.882, 0.385, 5.365], [7.023, 5.058, 6.581], [8.661, 2.463, 10.94], [2.601, 3.229, 6.1], [6.598, 1.766, 16.722], [7.464, 4.777, 10.87], [2.325, 1.642, 6.201], [10.051, 6.666, 15.751], [7.65, 1.052, 6.211], [5.975, 7.554, 12.596], [9.894, 7.629, 8.716], [3.449, 6.789, 13.246], [5.708, 5.776, 7.168], [1.197, 8.036, 6.44], [7.764, 5.824, 14.741], [0.794, 8.129, 8.037], [0.125, 5.529, 6.886], [5.983, 8.263, 10.083], [8.999, 10.402, 8.465], [2.305, 1.253, 7.804], [2.944, 3.448, 12.207], [0.942, 1.291, 5.458], [7.701, 0.554, 7.763], [5.988, 5.991, 8.756], [3.509, 1.893, 8.711], [8.529, 0.647, 13.111], [10.088, 4.644, 10.48], [2.461, 3.846, 13.758], [0.524, 9.231, 5.587], [6.451, 8.706, 11.57], [5.968, 0.391, 16.226], [1.72, 2.642, 14.542], [8.339, 3.732, 8.534], [9.022, 6.814, 14.506], [3.242, 3.494, 8.72], [4.696, 9.592, 7.277], [5.389, 7.23, 6.507], [7.774, 2.646, 6.158], [4.857, 0.524, 6.576], [4.173, 8.086, 7.184], [5.422, 2.904, 11.238], [3.883, 7.493, 8.678], [3.593, 0.827, 5.592], [8.645, 3.909, 10.15], [3.927, 1.301, 12.943], [9.486, 9.122, 11.028], [1.544, 5.079, 7.546], [6.196, 0.616, 5.677], [8.045, 8.83, 11.596], [10.075, 2.671, 13.162], [9.95, 7.642, 10.324], [0.556, 6.672, 5.819], [9.463, 10.464, 10.059], [5.48, 5.062, 13.01], [10.387, 0.167, 5.945], [2.803, 8.039, 6.324], [2.924, 4.26, 7.315], [8.64, 2.151, 12.572], [10.269, 0.291, 7.555], [5.124, 2.819, 21.303], [8.563, 1.025, 21.872], [6.166, 4.56, 22.812], [3.042, 0.813, 19.896], [1.892, 6.306, 23.788], [2.692, 6.42, 21.866], [7.226, 9.765, 16.509], [2.371, 6.446, 19.628], [9.444, 7.168, 20.043], [2.436, 2.755, 18.708], [5.076, 6.352, 21.168], [8.699, 8.035, 21.822], [9.577, 1.057, 23.566], [6.274, 4.559, 19.266], [0.251, 2.851, 18.452], [6.165, 1.059, 22.819], [8.363, 2.807, 23.913], [3.221, 8.058, 23.75], [7.054, 6.312, 22.193], [4.115, 6.665, 15.956], [10.009, 9.792, 16.238], [1.892, 9.803, 23.792], [4.153, 8.068, 21.941], [7.055, 2.808, 22.194], [0.167, 0.875, 17.549], [8.361, 6.302, 23.909], [7.729, 2.455, 20.058], [8.61, 8.378, 14.339], [4.25, 3.114, 18.017], [0.797, 7.926, 20.447], [9.579, 4.558, 23.553], [5.765, 10.092, 11.99], [6.224, 2.767, 18.422], [3.217, 1.055, 23.739], [0.14, 2.799, 22.85], [7.49, 6.7, 20.252], [7.055, 9.809, 22.197], [8.466, 4.593, 21.903], [1.234, 9.56, 18.172], [8.36, 9.803, 23.919], [0.139, 6.305, 22.853], [0.139, 9.803, 22.861], [6.164, 8.059, 22.82], [0.852, 4.552, 24.626], [4.024, 4.486, 21.834], [4.114, 1.131, 21.894], [5.94, 6.429, 18.97], [0.045, 4.715, 17.761], [3.958, 4.818, 16.651], [2.021, 1.387, 17.36], [9.577, 8.058, 23.562], [0.614, 8.152, 16.734], [3.219, 4.559, 23.738], [10.219, 5.441, 19.553], [3.343, 8.377, 19.883], [2.63, 9.801, 21.946], [0.004, 0.647, 19.931], [2.752, 4.492, 20.108], [4.543, 10.039, 18.931], [5.103, 9.809, 21.281], [0.852, 1.058, 24.635], [8.562, 10.204, 14.927], [6.109, 8.695, 18.731], [1.892, 8.26, 15.269], [9.096, 8.261, 18.38], [1.891, 2.804, 23.786], [0.85, 8.052, 24.633], [7.809, 9.899, 20.224], [1.482, 9.775, 20.174], [8.601, 0.55, 18.246], [7.068, 6.646, 17.356], [2.752, 2.741, 21.987], [4.639, 10.393, 16.981], [6.072, 0.453, 14.579], [5.68, 1.022, 19.27], [2.048, 4.288, 17.315], [3.591, 4.268, 14.765], [4.613, 8.998, 14.625], [3.076, 9.41, 12.682], [1.213, 6.678, 17.957], [5.951, 4.312, 16.545], [8.72, 0.987, 20.046], [0.231, 9.176, 12.046], [4.777, 10.266, 13.434], [9.876, 1.724, 15.711], [7.724, 9.405, 18.341], [1.648, 0.163, 12.218], [3.991, 6.14, 18.448], [0.707, 0.369, 14.01], [8.757, 4.356, 16.994], [3.453, 7.711, 14.786], [4.428, 6.251, 10.909], [6.48, 4.008, 12.106], [7.401, 5.261, 16.372], [9.523, 6.386, 12.967], [0.575, 5.892, 11.84]]}, "structure_after_r2SCAN": {"cell_angstrom": [10.5, 10.5, 30.0], "elements": "O O Si O Si Si Si O O O O Si O O O O O O O Si O Si O Si O Si Si O O Si O Si O O O O O Si O O Si O Si Si O O Si O O O O Si Si O O O Si O Si O O O O O O O O Si O Si Si O O O O O Hf O O Hf Hf Hf O O Hf O O O O O Hf O O Hf Hf Hf Hf O O O O O Hf O Hf O O O Hf O O O O O O O Hf Hf Hf Hf Hf O Hf Hf O O O O O O Hf O O Hf O O O Hf O O Hf O O O O O O O O O O O O Ge O Ge O Ge Po O O O Ge O Ge Ge O Po", "tags": "101011100100100101101010100100100100001110111010000001001110011101100010112121111111211222211212121111211221211222221111112121111111211112211111111111111111111111111111", "positions_angstrom": [[3.462, 1.534, 10.304], [4.858, 1.587, 7.833], [5.068, 6.974, 9.656], [4.294, 5.002, 6.912], [0.318, 1.872, 14.36], [3.943, 2.341, 11.698], [4.766, 6.404, 12.491], [9.667, 4.363, 6.316], [8.791, 8.791, 8.459], [1.117, 4.928, 13.46], [9.619, 6.216, 7.979], [8.195, 3.984, 6.937], [7.568, 3.129, 13.162], [8.882, 0.385, 5.365], [7.023, 5.058, 6.581], [8.621, 2.453, 10.873], [2.601, 3.229, 6.1], [6.398, 1.88, 16.646], [7.384, 4.758, 10.849], [2.325, 1.642, 6.201], [9.849, 6.871, 15.629], [7.65, 1.052, 6.211], [5.934, 7.527, 12.572], [9.894, 7.629, 8.716], [3.389, 6.797, 13.211], [5.708, 5.776, 7.168], [1.197, 8.036, 6.44], [7.574, 5.909, 14.678], [0.794, 8.129, 8.037], [0.125, 5.529, 6.886], [5.934, 8.258, 10.081], [8.999, 10.402, 8.465], [2.305, 1.253, 7.804], [2.874, 3.46, 12.223], [0.942, 1.291, 5.458], [7.701, 0.554, 7.763], [5.988, 5.991, 8.756], [3.509, 1.893, 8.711], [8.471, 0.63, 13.027], [10.017, 4.692, 10.536], [2.361, 3.892, 13.768], [0.524, 9.231, 5.587], [6.413, 8.692, 11.568], [5.781, 0.488, 16.201], [1.655, 2.698, 14.576], [8.339, 3.732, 8.534], [8.781, 6.953, 14.435], [3.242, 3.494, 8.72], [4.696, 9.592, 7.277], [5.389, 7.23, 6.507], [7.774, 2.646, 6.158], [4.857, 0.524, 6.576], [4.173, 8.086, 7.184], [5.409, 2.859, 11.339], [3.883, 7.493, 8.678], [3.593, 0.827, 5.592], [8.605, 3.926, 10.157], [3.816, 1.28, 12.931], [9.461, 9.135, 11.031], [1.544, 5.079, 7.546], [6.196, 0.616, 5.677], [8.004, 8.8, 11.508], [10.172, 2.515, 12.984], [9.975, 7.676, 10.311], [0.556, 6.672, 5.819], [9.471, 10.471, 10.047], [5.428, 5.035, 13.018], [10.387, 0.167, 5.945], [2.803, 8.039, 6.324], [2.924, 4.26, 7.315], [8.665, 2.123, 12.496], [10.269, 0.291, 7.555], [4.92, 2.972, 21.207], [8.348, 1.202, 21.788], [5.951, 4.727, 22.731], [2.838, 0.958, 19.808], [1.676, 6.473, 23.708], [2.496, 6.566, 21.788], [7.031, 9.868, 16.513], [2.144, 6.568, 19.582], [9.251, 7.27, 20.012], [2.244, 2.834, 18.705], [4.873, 6.524, 21.076], [8.482, 8.198, 21.735], [9.362, 1.224, 23.486], [6.018, 4.707, 19.179], [0.05, 2.916, 18.436], [5.95, 1.226, 22.739], [8.148, 2.974, 23.833], [3.006, 8.225, 23.67], [6.839, 6.479, 22.113], [4.11, 6.726, 15.926], [9.808, 9.834, 16.134], [1.677, 9.97, 23.712], [3.945, 8.233, 21.874], [6.84, 2.975, 22.114], [-0.005, 0.942, 17.476], [8.146, 6.469, 23.828], [7.54, 2.618, 19.958], [8.295, 8.49, 14.227], [4.048, 3.211, 17.989], [0.593, 8.057, 20.387], [9.363, 4.725, 23.473], [5.754, 10.087, 11.989], [6.046, 2.902, 18.366], [3.002, 1.222, 23.659], [-0.075, 2.966, 22.77], [7.294, 6.826, 20.169], [6.84, 9.976, 22.116], [8.258, 4.767, 21.813], [1.028, 9.672, 18.093], [8.145, 9.97, 23.839], [-0.076, 6.472, 22.772], [-0.076, 9.97, 22.781], [5.949, 8.226, 22.74], [0.637, 4.72, 24.546], [3.826, 4.643, 21.77], [3.913, 1.292, 21.838], [5.726, 6.586, 18.913], [-0.132, 4.783, 17.783], [3.777, 4.902, 16.684], [1.821, 1.519, 17.286], [9.362, 8.225, 23.482], [0.472, 8.24, 16.654], [3.004, 4.726, 23.658], [10.1, 5.552, 19.566], [3.118, 8.526, 19.811], [2.44, 9.963, 21.873], [-0.189, 0.746, 19.892], [2.545, 4.625, 20.028], [4.342, 10.166, 18.872], [4.899, 9.972, 21.185], [0.636, 1.225, 24.555], [8.32, 10.291, 14.911], [5.903, 8.823, 18.687], [1.804, 8.253, 15.213], [8.898, 8.383, 18.372], [1.675, 2.972, 23.706], [0.635, 8.219, 24.553], [7.594, 10.081, 20.15], [1.285, 9.89, 20.124], [8.438, 0.684, 18.172], [6.874, 6.776, 17.292], [2.55, 2.903, 21.907], [4.43, 10.492, 16.898], [5.966, 0.492, 14.54], [5.492, 1.142, 19.162], [1.849, 4.375, 17.263], [3.461, 4.408, 14.749], [4.507, 9.024, 14.574], [3.064, 9.388, 12.489], [0.987, 6.77, 17.887], [5.792, 4.394, 16.512], [8.539, 1.152, 19.966], [0.176, 9.192, 12.077], [4.705, 10.264, 13.389], [9.754, 1.717, 15.542], [7.534, 9.535, 18.333], [1.621, 0.137, 12.163], [3.764, 6.275, 18.389], [0.891, 0.361, 14.006], [8.606, 4.515, 16.93], [3.378, 7.716, 14.77], [4.406, 6.209, 10.9], [6.474, 4.0, 12.149], [7.213, 5.387, 16.332], [9.384, 6.508, 12.92], [0.459, 5.956, 11.904]]}, "run_times": ["melt and quench of 2 cells with the learned potential PET-MAD, 64 runs (168 atoms): 3,401 to 5,595 s each on 4 vCPUs (AMD EPYC, Intel Xeon).", "r²SCAN relaxation, 128 runs (168 atoms): 415 to 2,333 s each on 16 vCPUs (AMD EPYC, Intel Xeon).", "HSE06 single point, 4 runs (168 atoms): 967 to 1,011 s each on 16 vCPUs (AMD EPYC)."]}